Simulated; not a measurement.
{"formula": "Li(O2)4", "space_group": "P2/m", "property": "relaxed structure and formation energy", "method": {"name": "r²SCAN+rVV10", "program": "dft", "known_error": "On layered crystals in our tests, it missed measured formation enthalpies by 0.08 eV per atom and volumes by 1.9% on average. Its competing phases and elements may have used one too. Put on one zero, their energies agreed within 0.13 meV per atom in nine of ten, but about one magnetic run in fifty ended in another state."}, "notes": ["DFT took every step of the relaxation. No distortion of lower symmetry was looked for, except any that an order of spins or orbitals brings, so the crystal may be unstable against one.", "The hull is built from a list of measured and predicted phases of these elements, in the same method. Most of those were relaxed by a learned potential and then loosely by DFT, which in a few left the potential's cell as it was.", "A label such as O1 counts that element's sites, in the structure's order.", "The formation energy is relative to bcc Li and O₂ molecules.", "r²SCAN+rVV10 can give a metal moments that are too large, or that the real one lacks, and can choose the wrong order."], "caution": "Some of these results are doubtful; see the notes after them.", "structure": {"cell": {"a": 4.127, "b": 5.707, "c": 4.862, "beta": 113.87}, "sites": [["Li", "1a", 0, 0, 0], ["O", "2m", 0.3346, 0, 0.4492], ["O", "2n", 0.3407, 0.5, 0.4442], ["O", "4o", 0.3366, 0.2509, 0.9455]], "relaxed_in": "r²SCAN+rVV10", "before_relaxation": {"source": "a calculated one from the Alexandria database", "space_group": "P1", "cell": {"a": 4.722, "b": 4.989, "c": 5.397, "alpha": 103.32, "beta": 94.45, "gamma": 115.77}, "sites": [["Li", "1a", 0, 0, 0], ["O", "1a", 0.0913, 0.4508, 0.6884], ["O", "1a", 0.1242, 0.4791, 0.0866], ["O", "1a", 0.392, 0.0562, 0.7887], ["O", "1a", 0.4624, 0.1265, 0.2025], ["O", "1a", 0.5389, 0.8985, 0.7656], ["O", "1a", 0.6086, 0.9665, 0.1818], ["O", "1a", 0.9181, 0.5805, 0.6993], ["O", "1a", 0.9467, 0.6081, 0.1129]]}}, "values": {"formation_energy_eV_per_atom": -0.351, "energy_above_hull_meV_per_atom": 51, "cohesive_energy_eV_per_atom": 3.06, "band_gap_eV": 0.0, "states_at_fermi_level_per_eV_per_atom": 0.14, "unenhanced_sommerfeld_coefficient_mJ_per_K2_per_mol_of_atoms": 0.33, "density_g_per_cm3": 2.14, "volume_Å3_per_atom": 11.64, "magnetic_order": "antiferromagnetic", "kind_of_order_is_decided_in_this_method": false, "net_moment_μB_per_formula_unit": 0.0, "dimensions_of_bonding": 2, "is_polar": false, "nearest_neighbours_Å": {"O–O": 1.2, "Li–O": 2.06}, "neighbours": {"Li": "6 O (2 at 2.06 and 4 at 2.09 Å) [LiO₆ octahedron, angles 87 to 93°]", "O1": "1 O at 1.25 Å and 1 Li at 2.06 Å", "O2": "1 O at 1.20 Å", "O3": "1 O at 1.23 Å and 1 Li at 2.09 Å"}, "lowest_mixture_of_other_formulas": [{"formula": "O2", "space_group": "P4_2/mnm", "share_of_atoms": 0.778, "formation_energy_eV_per_atom": -0.069, "structure_is_from": "the Materials Project"}, {"formula": "Li2O2", "space_group": "P6_3/mmc", "share_of_atoms": 0.222, "formation_energy_eV_per_atom": -1.566, "structure_is_from": "the Materials Project"}], "energy_above_that_mixture_meV_per_atom": 51}, "notes_on_the_results": {"notes": ["The states at the Fermi level are averaged over about 0.1 eV. Its bands overlap so little that this average may be what gives it most of them, so they and the Sommerfeld coefficient are only rough.", "The crystal's relaxation began in space group P1 with 9 atoms in the primitive cell, and ended within 0.03 Å of the higher symmetry of space group P2/m.", "The strongest bonds, judged by their lengths, form layers and separate O₂ groups, and the shortest contact between those is O–O at 2.81 Å.", "Another structure of this formula, one from the Materials Project in space group R-3m, lies 7 meV per atom below the crystal. That structure has a formation energy of −0.358 eV per atom and 11.6 Å³ per atom, and is listed with 9 atoms in its primitive cell. On its own mesh of k-points, that structure's gap is 0.2 eV in r²SCAN+rVV10 (a full calculation may find another magnetic order, and a gap that differs by about 1 eV).", "The magnetic order is undecided, since the lowest states are too close to rank with confidence.", "It has no gap, as the valence and conduction bands overlap, by at least 0.07 eV. The crystal's O₂ or O₃ groups have unpaired electrons, which r²SCAN+rVV10 spreads into a band. The superoxides of K, Rb and Cs are really insulators (Kováčik et al., 2012, arXiv:1206.1423), and this crystal may well be one too."]}, "run_times": {"relaxation_and_ground_state": ["The learned potential PET-MAD, first guess at the structure, which DFT may not use (9 atoms): 14 s on 4 vCPUs (AMD EPYC).", "r²SCAN+rVV10 single point, 3 runs (9 atoms): from 9 s (180 k-points, light settings) to 23 s (100 k-points, spin-polarised) on 4 vCPUs (AMD EPYC), summing to 41 s.", "r²SCAN+rVV10 single point, 98 runs (spin-polarised, light settings): from 5 s (9 atoms, 180 k-points) to 18 s (18 atoms, 90 k-points) on 16 vCPUs, summing to 16 min.", "r²SCAN+rVV10 relaxation, 35 runs (spin-polarised): from 7 s (9 atoms, 100 k-points, 2 steps) to 2.1 min (18 atoms, 192 k-points, 17 steps) on 16 vCPUs (AMD EPYC), summing to 27 min.", "r²SCAN+rVV10 single point (9 atoms, 100 k-points, spin-polarised): 3.9 min on 4 vCPUs (AMD EPYC).", "r²SCAN+rVV10 single point, 9 runs (9 atoms, spin-polarised, light settings): from 12 s (180 k-points) to 1.7 min (280 k-points) on 16 vCPUs (AMD EPYC), summing to 6.2 min.", "r²SCAN+rVV10 relaxation, unconverged (9 atoms, 180 k-points, spin-polarised, 30 steps): 82 s on 16 vCPUs (AMD EPYC).", "r²SCAN+rVV10 single point with band energies, 2 runs (18 atoms, 480 k-points, spin-polarised): 44 s (bands at 37 k-points) and 74 s (bands at 508 k-points) on 16 vCPUs (AMD EPYC).", "Together these used 14 vCPU-hours."]}}